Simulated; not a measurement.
{"subject": "Segregation of Sn in place of Co to the Σ11 (113)[1-10] symmetric tilt boundary of CoSi2 (fluorite)", "series": ["Guests in place of Co at the Σ11 (113)[1-10] symmetric tilt boundary of CoSi2 (fluorite), in which the guest changes", "Sn in place of Co at the grain boundaries of CoSi2 (fluorite), in which the boundary changes"], "method": "Plane-wave PAW r²SCAN, at a cutoff of 510 eV, with no spin–orbit coupling, zero-point energy or entropy. The periodic cell has 180 sites and one guest for every 0.94 nm² of the boundary, 8.4 Å from its images. Its size is fixed, and its second boundary, whose atoms are held, is 12.1 Å away. The learned potential PET-MAD proposed forms at the boundary from 65 starts. r²SCAN relaxed 8 of those forms, mostly the likeliest to be lowest. The perfect crystal, in a cell of 96 sites, was searched likewise. Throughout, the perfect crystal included, the guest replaces one Co atom. It may prefer another sort of site, which isn't compared here. A guest beside a vacancy wasn't tried, and a large one may lie lower there. Relaxations ran to 0.015 eV/Å, looser than the program's default, on 4 k-points with a Gaussian smearing of 0.25 eV. Each energy is a single point on 25 k-points, at a smearing of 0.15 eV, with a search for lower electronic states, extrapolated to no smearing. In those the program solves a few k-points and interpolates to the rest, which isn't its default, and the search's trials take a coarser mesh. The other cells' meshes are about as dense. The other methods are such single points on r²SCAN's lowest structures, scaled to their own volume of CoSi2: PBEsol (390 eV, lengths × 0.9993) and RPBE (390 eV, lengths × 1.0144). Neighbours are an element's atoms up to 1.25 times as far as its nearest. A Bader charge is left out where the program warned that the basins are ill-defined. A segregation energy is a form's energy less that of the guest's lowest form in the perfect crystal, so a negative one means that the boundary binds it. The perfect crystal's lowest form was also relaxed in r²SCAN in a cell of 324 sites. That changes its lowest energy by -0.18 eV in r²SCAN, and the segregation energies count from there. PBEsol and RPBE take r²SCAN's change. Whether the guest would dissolve or precipitate isn't tested.", "known_errors": "In our tests on 6 cases in conducting compounds, twice the area moved the lowest segregation energy by 0.03 eV on average (3% of the mean size, and at most 0.05 eV), and the change in the work of separation by 0.02 eV on average (2% of the mean size, and at most 0.03 eV). Harder searches on other potentials found a form over 0.05 eV lower, in the bulk or at the boundary, in 1 of 20 random cases, and on the faces in 1 of 20. The wider cells were of NiAl, RuAl and TiN, the searches were in those, ZrN and TaN, and neither had a silicide or an antisite. ", "lab_check": "Too few measurements could be compared to pass or fail our segregation energies in conducting compounds. Against the only one, a loosely measured free energy in NiAl, r²SCAN bound the guest too strongly, by 438% of the measured size.", "clean_boundary": {"method": "r²SCAN", "crystal": "fluorite", "sigma": 11, "disorientation_deg": 50.48, "energy_J_m2": 1.024, "excess_volume_A": 0.06, "work_of_separation_J_m2": 3.26, "roomiest_hole_radius_A": 2.29, "roomiest_hole_radius_in_the_bulk_A": 2.3, "repeat_in_coincidence_cells": 2, "found_by": "A search of 2,272 trials on interatomic potentials, ranked by the learned PET-MAD, varied the grains' slide, the boundary's number of atoms and its repeat, at the crystal's composition. r²SCAN relaxed the lowest candidates, and this is the lowest of those that ended soundly, or the simplest that ties with it."}, "in_the_perfect_crystal": [{"form": "in place of Co", "r²SCAN": {"site_without_the_guest": {"neighbours": "8 Si at a mean 2.30 Å", "Voronoi_volume_A3": 10.6}, "guest_to_neighbours_A": {"Si": [2.61, 2.61, 2.61, 2.61, 2.61, 2.61, 2.61, 2.61]}, "guest_Voronoi_volume_A3": 15.4, "largest_move_of_the_host_A": 0.31, "guest_Bader_charge_e": -0.31}}], "at_the_boundary": [{"form": "in place of Co, on the plane", "such_places_per_nm2": 2.13, "r²SCAN": {"site_without_the_guest": {"neighbours": "9 Si at a mean 2.47 Å and 1 Co at a mean 2.73 Å", "Voronoi_volume_A3": 12.2}, "guest_to_neighbours_A": {"Si": [2.58, 2.71, 2.72, 2.74, 2.74, 2.76, 2.84, 2.88, 2.93], "Co": [2.63]}, "guest_Voronoi_volume_A3": 17.0, "largest_move_of_the_host_A": 0.41, "segregation_energy_eV": -0.78}}, {"form": "in place of Co, on the plane (the roomiest site)", "such_places_per_nm2": 2.13, "r²SCAN": {"site_without_the_guest": {"neighbours": "9 Si at a mean 2.48 Å and 1 Co at a mean 2.73 Å", "Voronoi_volume_A3": 12.2}, "guest_to_neighbours_A": {"Si": [2.61, 2.68, 2.71, 2.71, 2.73, 2.8, 2.83, 2.9, 2.95], "Co": [2.63]}, "guest_Voronoi_volume_A3": 16.8, "largest_move_of_the_host_A": 0.42, "segregation_energy_eV": -0.62}}, {"form": "in place of Co, on the plane", "such_places_per_nm2": 2.13, "r²SCAN": {"site_without_the_guest": {"neighbours": "7 Si at a mean 2.35 Å and 5 Co at a mean 2.65 Å", "Voronoi_volume_A3": 10.9}, "guest_off_that_site_A": 1.37, "guest_to_neighbours_A": {"Co": [2.47, 2.48], "Si": [2.56, 2.57, 2.57, 2.61, 3.1, 3.1, 3.14, 3.14, 3.16, 3.18]}, "guest_Voronoi_volume_A3": 15.6, "largest_move_of_the_host_A": 0.51, "guest_Bader_charge_e": 0.26, "segregation_energy_eV": 0.04}}, {"form": "in place of Co, 3.6 Å from the plane", "such_places_per_nm2": 2.13, "r²SCAN": {"site_without_the_guest": {"neighbours": "8 Si at a mean 2.33 Å and 1 Co at a mean 2.54 Å", "Voronoi_volume_A3": 10.6}, "guest_to_neighbours_A": {"Co": [2.47], "Si": [2.55, 2.57, 2.59, 2.66, 2.69, 2.75, 2.81, 2.81]}, "guest_Voronoi_volume_A3": 15.8, "largest_move_of_the_host_A": 0.53, "guest_Bader_charge_e": -0.01, "segregation_energy_eV": 0.05}}, {"form": "in place of Co, 3.5 Å from the plane", "such_places_per_nm2": 2.13, "r²SCAN": {"site_without_the_guest": {"neighbours": "8 Si at a mean 2.31 Å", "Voronoi_volume_A3": 10.8}, "guest_to_neighbours_A": {"Si": [2.59, 2.59, 2.61, 2.61, 2.62, 2.66, 2.66, 2.75], "Co": [3.49, 3.7, 3.75, 3.76, 3.78, 3.87, 3.87, 3.88, 3.91, 4.02, 4.03, 4.1]}, "guest_Voronoi_volume_A3": 16.0, "largest_move_of_the_host_A": 0.43, "segregation_energy_eV": 0.36}}, {"form": "in place of Co, 3.5 Å from the plane", "such_places_per_nm2": 2.13, "r²SCAN": {"site_without_the_guest": {"neighbours": "8 Si at a mean 2.31 Å", "Voronoi_volume_A3": 10.7}, "guest_to_neighbours_A": {"Si": [2.58, 2.58, 2.61, 2.64, 2.64, 2.65, 2.66, 2.73]}, "guest_Voronoi_volume_A3": 15.9, "largest_move_of_the_host_A": 0.44, "guest_Bader_charge_e": -0.18, "segregation_energy_eV": 0.41}}, {"form": "in place of Co, 2.1 Å from the plane (the tightest site)", "such_places_per_nm2": 2.13, "r²SCAN": {"site_without_the_guest": {"neighbours": "8 Si at a mean 2.30 Å and 1 Co at a mean 2.62 Å", "Voronoi_volume_A3": 10.3}, "guest_off_that_site_A": 0.33, "guest_to_neighbours_A": {"Si": [2.5, 2.56, 2.62, 2.62, 2.64, 2.7, 2.71, 2.72], "Co": [2.52]}, "guest_Voronoi_volume_A3": 15.3, "largest_move_of_the_host_A": 0.56, "segregation_energy_eV": 1.73}}], "lowest_form": {"segregation_energy_eV": {"r²SCAN": -0.78, "PBEsol": -0.8, "RPBE": -0.77}, "agreement": "The methods agree on the sign. In r²SCAN, PBEsol and RPBE the boundary binds the guest. They span 0.03 eV, or 4% of the largest."}, "cohesion": {"method": "The cell is parted at the weakest cut that was found for the clean boundary (others may be as weak) by 13 Å of vacuum, with a dipole correction, and relaxed. The change in the work of separation is the guest's energy on the faces less that in its lowest form at the boundary (Rice and Wang's measure), so a positive one strengthens it and a negative one embrittles it. This is ideal brittle parting, with no plasticity, and it matters only as far as the guest gathers there. r²SCAN relaxed 3 of the potential's forms on the faces.", "lab_check": "Too few measurements could be compared to pass or fail our changes to cohesion in conducting compounds. r²SCAN had the right sign for 0 of 2 guests that mechanical tests find to strengthen NiAl's boundaries, or for 2 of 2 with the guest left where the cut finds it. No other compound was checked.", "doubts": ["Some of these results are doubtful; see the notes after them."], "with_the_guest_in_its_lowest_form_on_or_just_under_either_face": {"form": "in place of Co, 0.5 Å beyond the outermost plane of a face that ends in Co and Si", "r²SCAN": {"site_without_the_guest": {"neighbours": "5 Si at a mean 2.28 Å"}, "guest_off_that_site_A": 0.79, "guest_to_neighbours_A": {"Si": [2.7, 2.72, 2.83, 2.84, 2.92]}, "largest_move_of_the_host_A": 0.45, "guest_Bader_charge_e": 0.23, "change_in_work_function_eV": -0.15, "segregation_energy_eV": -4.23}, "change_in_work_of_separation_eV_per_guest": {"r²SCAN": -3.45, "PBEsol": -3.34, "RPBE": -3.07}, "at_this_coverage": {"r²SCAN": {"J_m2": -0.59, "percent_of_the_clean_work": -18.1}}, "agreement": "The methods agree on the sign. In r²SCAN, PBEsol and RPBE it lowers the work of separation of the boundary. They span 0.38 eV, or 11% of the largest."}, "with_the_guest_left_where_that_cut_finds_it": {"form": "in place of Co, 0.5 Å beyond the outermost plane of a face that ends in Co and Si", "r²SCAN": {"site_without_the_guest": {"neighbours": "5 Si at a mean 2.24 Å and 1 Co at a mean 2.61 Å"}, "guest_off_that_site_A": 0.97, "guest_to_neighbours_A": {"Si": [2.71, 2.73, 2.76, 3.01, 3.12], "Co": [2.87]}, "largest_move_of_the_host_A": 0.79, "guest_Bader_charge_e": 0.29, "change_in_work_function_eV": -0.16, "segregation_energy_eV": -3.76}, "change_in_work_of_separation_eV_per_guest": {"r²SCAN": -2.98, "PBEsol": -2.84, "RPBE": -2.66}, "at_this_coverage": {"r²SCAN": {"J_m2": -0.51, "percent_of_the_clean_work": -15.6}}, "agreement": "The methods agree on the sign. In r²SCAN, PBEsol and RPBE it lowers the work of this parting, which isn't the easiest. They span 0.32 eV, or 11% of the largest."}, "notes_on_the_results": {"doubts": ["In r²SCAN, on the faces, the cell without the guest is magnetic, which may be an artefact.", "So its faces are metastable, and the value of a guest that disturbs them is unsure by up to about 0.6 eV."]}}, "structure": {"about": "The lowest form at the boundary, relaxed in r²SCAN, in Å, from the guest outwards. The boundary is normal to z.", "cell": [[9.397, 6.233, 0.0], [-5.638, 6.233, 0.0], [0.0, 0.0, 24.167]], "atoms": "Sn 0.00 0.00 0.00; Si -0.26 -2.56 0.02; Co -1.83 -1.31 -1.36; Si 2.02 0.79 1.63; Si -2.01 0.81 1.65; Si 1.95 0.90 -1.71; Si -0.06 2.51 1.11; Si -0.05 2.51 -1.16; Si -0.04 -1.12 2.60; Si -2.06 0.96 -1.78; Si -0.03 -0.95 -2.77; Co -3.71 0.29 -0.09; Co 3.75 0.33 -0.07; Co -0.08 -3.17 -2.14; Co -0.06 -3.33 2.09; Co 1.84 -0.36 3.53; Co -1.92 -0.36 3.53; Co 1.82 -0.21 -3.65; Co 1.83 3.05 2.04; Co -1.96 -0.22 -3.67; Co -1.93 3.10 2.04; Si -3.62 -2.09 0.01; Co 1.81 3.18 -2.11; Si 1.83 -3.67 -1.15; Si 3.77 -2.03 0.02; Co -1.91 3.21 -2.11; Si 3.65 -0.77 -2.49; Si 3.73 -0.90 2.35; Si -1.94 -3.89 -1.18; Si 1.77 4.14 0.01; Si -3.80 -0.92 2.31; Si -1.95 -3.98 1.14; Si 1.84 -2.52 -3.40; Si 3.75 2.46 1.08; Si -3.80 2.39 1.09; Si 1.85 -2.65 3.32; Si -3.86 -0.79 -2.46; Si -1.94 -2.66 3.32; Si 3.72 2.62 -1.14; Si -1.96 -2.55 -3.45; Si -0.03 0.23 4.82; Si 1.83 1.91 4.07; Si -1.91 1.91 4.07; Si -0.03 3.64 3.32; Si -0.06 0.37 -4.93; Si 1.82 2.05 -4.17; Si -1.93 2.04 -4.19; Co -0.06 4.89 -1.32; Si -0.05 3.74 -3.45; Co -3.77 -3.04 -2.10; Co -3.78 -3.17 2.03; Si 5.56 0.71 1.48; Co -0.04 2.48 5.26; Si 5.53 0.92 -1.62; Si -5.66 0.60 1.36; Si -5.66 0.72 -1.50; Si -0.06 -4.22 -4.20; Co -0.05 2.61 -5.38; Si -0.05 -4.36 4.12; Si 3.73 0.23 4.77; Si 1.84 -1.48 5.60; Si 1.84 5.34 2.30; Si -3.81 0.21 4.76; Si -1.92 -1.48 5.60; Si 1.83 -1.34 -5.71; Si 3.73 3.62 3.29; Si 3.72 0.36 -4.89; Si -1.94 -1.35 -5.73; Si -3.82 0.35 -4.90; Si 3.72 3.75 -3.39; Si 1.89 5.48 -2.44; Co -1.97 -6.01 -0.05; Co 5.60 -0.32 3.49; Co 5.58 -0.19 -3.60; Co -5.67 -0.35 3.46; Co 1.83 -3.63 -5.36; Co -5.69 -0.21 -3.61; Co -1.92 -3.78 5.29; Co -1.94 -3.65 -5.40; Co -0.04 -0.91 6.79; Co 3.72 2.47 5.25; Co -0.05 -0.76 -6.88; Co -3.79 2.46 5.27; Co 3.70 2.61 -5.34; Si 5.60 1.92 4.06; Si -0.04 -3.21 6.46; Si -0.05 -3.07 -6.57; Si 5.59 2.04 -4.16; Si -0.03 4.78 5.57; Si 1.84 3.04 6.45; Si -1.92 3.04 6.45; Si -0.05 1.36 7.26; Si -0.05 4.91 -5.69; Si 1.83 3.17 -6.57; Si -0.04 1.50 -7.39; Si -1.93 3.18 -6.57; Co 3.72 -0.89 6.75; Co -3.81 -0.89 6.74; Co 3.71 -0.75 -6.86; Si -1.94 -5.89 -4.87; Co -3.82 -0.76 -6.87; Si -1.91 -6.03 4.76; Si -5.69 -1.46 5.56; Si -3.81 -3.20 6.44; Si -5.69 -1.33 -5.68; Si 1.85 -0.33 7.97; Si -3.82 -3.06 -6.56; Si -1.93 -0.33 7.96; Si 3.72 1.36 7.25; Si 1.83 -0.19 -8.06; Si -1.94 -0.19 -8.07; Si -3.79 1.35 7.27; Si 3.70 1.50 -7.37; Si -3.82 1.50 -7.38; Co 1.84 5.33 6.78; Co 1.84 1.90 8.50; Co -1.92 1.91 8.51; Co 1.83 5.47 -6.86; Si -1.93 -4.88 7.27; Si -0.04 -2.05 8.75; Si -1.92 -4.74 -7.40; Si -0.04 -1.91 -8.84; Co -1.93 2.06 -8.62; Co 1.84 2.06 -8.65; Co -0.04 -4.33 8.51; Co -0.05 -4.18 -8.66; Si 3.71 -2.00 8.68; Si -3.81 -2.01 8.68; Si 5.59 -0.33 7.96; Si 3.70 -1.90 -8.82; Si -5.68 -0.33 7.97; Si -3.82 -1.91 -8.83; Si 5.59 -0.20 -8.06; Si 1.84 4.19 8.74; Si -5.69 -0.19 -8.06; Si 0.03 2.47 9.68; Si 1.84 4.33 -8.83; Si -0.04 2.61 -9.82; Co 1.86 -1.43 10.01; Co -1.96 -1.48 9.99; Co 1.84 -1.28 -10.07; Co -1.94 -1.35 -10.05; Co 5.59 1.91 8.51; Co 5.58 2.05 -8.62; Si 1.75 -3.75 9.70; Si -1.85 -3.77 9.68; Si 1.83 -3.59 -9.82; Si -1.93 -3.62 -9.82; Si 3.63 2.49 9.70; Si -1.90 0.79 10.48; Si 1.82 0.93 10.60; Si 3.71 2.64 -9.82; Si -1.92 0.99 -10.61; Si 1.82 1.05 -10.71; Si -0.05 -0.86 10.94; Si -0.06 -0.67 -10.99; Co -0.07 4.75 9.99; Co -0.06 4.89 -10.05; Co -1.93 3.07 10.76; Si 3.71 -0.70 10.94; Co -5.66 -1.43 10.01; Si 3.72 -0.61 -10.96; Si -3.81 -0.70 10.94; Si -3.79 -0.61 -10.96; Co -5.68 -1.28 -10.07; Co -3.81 -3.16 10.76; Si 5.62 0.79 10.48; Si 5.60 0.99 -10.61; Si -5.70 0.93 10.60; Co -0.12 1.44 12.00; Si -5.70 1.05 -10.71; Si 1.83 5.37 10.94; Si 1.96 -2.37 -12.06; Si 1.82 5.56 -10.99; Si -2.05 -2.40 -12.06; Si -0.17 3.84 -12.06; Co -3.75 1.49 12.05; Co 3.77 1.49 12.05; Co -2.00 -4.79 12.00; Si 3.84 3.87 -12.06"}, "run_times": ["relaxations with the learned potential PET-MAD, which propose the guest's sites, 3 runs (96 to 180 atoms): 67 to 629 s each on 16 vCPUs (AMD EPYC).", "r²SCAN relaxation, 16 runs (96 to 180 atoms): 51 to 871 s each on 8 vCPUs (AMD EPYC, Intel Xeon).", "r²SCAN single point, with a search for lower electronic states, in the DFT code, 4 runs (96 atoms): 340 to 607 s each on 8 vCPUs (AMD EPYC).", "PBEsol stresses of the perfect crystal, for its lattice, in the DFT code (3 atoms): 6 s on 16 vCPUs (AMD EPYC).", "PBEsol single point, with a search for lower electronic states, in the DFT code, 2 runs (96 atoms): 176 to 228 s each on 8 vCPUs (AMD EPYC, Intel Xeon).", "RPBE stresses of the perfect crystal, for its lattice, in the DFT code (3 atoms): 6 s on 16 vCPUs (AMD EPYC).", "RPBE single point, with a search for lower electronic states, in the DFT code, 2 runs (96 atoms): 163 to 284 s each on 8 vCPUs (AMD EPYC).", "r²SCAN single point, with a search for lower electronic states, in the DFT code, 13 runs (180 atoms): 50 to 115 s each on one H200.", "PBEsol single point, with a search for lower electronic states, in the DFT code, 5 runs (180 atoms): 21 to 40 s each on one H200.", "RPBE single point, with a search for lower electronic states, in the DFT code, 4 runs (180 atoms): 23 to 48 s each on one H200.", "r²SCAN relaxation, 2 runs (180 to 324 atoms): 16 to 28 s each on one H100.", "r²SCAN relaxation, 7 runs (180 atoms): 16 to 51 s each on one H200.", "RPBE single point, with a search for lower electronic states, in the DFT code (180 atoms): 41 s on one H100.", "r²SCAN single point, with a search for lower electronic states, in the DFT code, 2 runs (324 atoms): 81 to 88 s each on one H100."]}